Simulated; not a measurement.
{"formula": "La3Au3Zn", "space_group": "C2/m", "property": "relaxed structure and formation energy", "method": {"name": "r²SCAN", "program": "our DFT code", "known_error": "On alloys and other crystals with few anions or none in our tests, it missed measured formation enthalpies by 0.05 eV per atom and volumes by 1.5% on average. Its competing phases and elements may have used any of our builds. Put on one zero, their energies agreed within 0.13 meV per atom in nine of ten, but about one magnetic run in fifty ended in another state."}, "notes": ["A learned potential took the relaxation's first steps, and DFT finished it. No distortion of lower symmetry was looked for, except any that an order of spins or orbitals brings, so the crystal may be unstable against one.", "The values with spin–orbit coupling rest on a further run, with no atom moved. All the others leave it out. In our tests on six compounds, our DFT code and VASP differed by 0.01 eV per atom on average in the coupling's effect on the formation energy.", "The hull is built from a list of measured and predicted phases of these elements, in the same method. Most of those were relaxed by a learned potential and then loosely by DFT, which in a few left the potential's cell as it was.", "In our tests the cohesive energies of 22 transition metals missed by 0.4 eV per atom on average, and a compound carries its elements' errors in proportion.", "The states at the Fermi level are averaged over about 0.1 eV.", "A label such as La1 counts that element's sites, in the structure's order.", "The formation energy is relative to double hcp La, fcc Au and hcp Zn.", "Our list of phases has no other structure of this formula, so none was compared."], "structure": {"cell": {"a": 11.295, "b": 4.341, "c": 15.68, "beta": 109.4}, "sites": [["La", "4i", 0.0414, 0, 0.3936], ["La", "4i", 0.0984, 0, 0.9208], ["La", "4i", 0.2424, 0, 0.2343], ["Au", "4i", 0.3645, 0, 0.4511], ["Au", "4i", 0.3767, 0, 0.9223], ["Au", "4i", 0.4724, 0, 0.7623], ["Zn", "4i", 0.2578, 0, 0.6059]], "relaxed_in": "r²SCAN", "before_relaxation": {"source": "a calculated one from the Alexandria database", "space_group": "C2/m", "cell": {"a": 11.272, "b": 4.384, "c": 15.726, "beta": 109.11}, "sites": [["La", "4i", 0.0395, 0, 0.393], ["La", "4i", 0.0998, 0, 0.9208], ["La", "4i", 0.2419, 0, 0.2344], ["Au", "4i", 0.3646, 0, 0.4514], ["Au", "4i", 0.3773, 0, 0.9223], ["Au", "4i", 0.4742, 0, 0.7628], ["Zn", "4i", 0.2593, 0, 0.6068]]}}, "values": {"formation_energy_eV_per_atom": -0.785, "energy_above_hull_meV_per_atom": 40, "cohesive_energy_eV_per_atom": 4.15, "band_gap_eV": 0.0, "states_at_fermi_level_per_eV_per_atom": 0.82, "unenhanced_sommerfeld_coefficient_mJ_per_K2_per_mol_of_atoms": 1.94, "density_g_per_cm3": 9.83, "volume_Å3_per_atom": 25.9, "magnetic_order": "none", "formation_energy_with_spin_orbit_eV_per_atom": -0.813, "band_gap_with_spin_orbit_eV": 0.0, "states_at_fermi_level_with_spin_orbit_per_eV_per_atom": 0.8, "dimensions_of_bonding": 3, "is_polar": false, "nearest_neighbours_Å": {"Au–Zn": 2.57, "Au–Au": 2.93, "La–Au": 3.14, "La–Zn": 3.14}, "neighbours": {"La1": "4 Zn (2 at 3.14, 1 at 3.38 and 1 at 3.41 Å), 7 Au at 3.17 to 3.46 Å and 2 La at 3.75 and 3.89 Å", "La2": "7 Au at 3.14 to 3.32 Å and 2 La at 3.81 and 3.84 Å", "La3": "6 Au (1 at 3.20, 3 at 3.22 and 2 at 3.27 Å), 2 Zn at 3.32 Å and 2 La at 3.81 and 3.89 Å", "Au1": "3 Zn (2 at 2.57 and 1 at 3.05 Å, the nearest two 115° apart), 1 Au at 2.93 Å and 6 La at 3.17 to 3.46 Å", "Au2": "2 Au at 3.03 and 3.04 Å and 7 La (1 at 3.14, 4 at 3.22 and 2 at 3.32 Å)", "Au3": "1 Zn at 2.82 Å, 1 Au at 3.04 Å and 7 La at 3.20 to 3.27 Å", "Zn": "4 Au (2 at 2.57, 1 at 2.82 and 1 at 3.05 Å) and 6 La at 3.14 to 3.41 Å"}, "shortest_distances_of_other_pairs_Å": {"Zn–Zn": 3.92}, "lowest_mixture_of_other_formulas": [{"formula": "LaAu", "space_group": "Cmcm", "share_of_atoms": 0.571, "formation_energy_eV_per_atom": -0.9, "structure_is_from": "the Materials Project"}, {"formula": "LaAuZn", "space_group": "Pnma", "share_of_atoms": 0.429, "formation_energy_eV_per_atom": -0.725, "structure_is_by_analogy": true}], "energy_above_that_mixture_meV_per_atom": 40}, "notes_on_the_results": {"notes": ["No lower state came from starting with parallel or opposed spins."]}, "run_times": {"relaxation_and_ground_state": ["The learned potential PET-MAD, first guess at the structure, which DFT may not use (14 atoms): 11 s on 4 vCPUs (AMD EPYC).", "Our DFT code, r²SCAN single point (14 atoms, 36 k-points, spin-polarised): 37 s on 4 vCPUs (AMD EPYC).", "Our DFT code, r²SCAN single point, 11 runs: from 12 s (14 atoms, 120 k-points, light settings) to 65 s (14 atoms, 120 k-points, spin-polarised, light settings) on 16 vCPUs, summing to 5.6 min.", "Our DFT code, r²SCAN relaxation (14 atoms, 120 k-points, 6 steps): 27 s on 16 vCPUs (AMD EPYC).", "Our DFT code, r²SCAN single point with band energies (14 atoms, 144 k-points, bands at 215 k-points): 46 s on 16 vCPUs (AMD EPYC).", "Our DFT code, r²SCAN single point with density of states (14 atoms, 64 k-points, 512-point k-mesh for the density of states): 31 s on 16 vCPUs (Intel Xeon).", "Our DFT code, r²SCAN+SOC single point with density of states (14 atoms, 64 k-points, 512-point k-mesh for the density of states): 69 s on 16 vCPUs (AMD EPYC).", "Together these used 2.3 vCPU-hours."]}}